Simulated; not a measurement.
{"material": "amorphous SiO₂/largely crystalline HfO₂ with an oxide layer of 75% Al and 25% Ga", "family": "dipole layers between amorphous silica and largely crystalline hafnia", "design": {"dopant": "Ga", "codopant": "Al", "share": 75}, "added_cations_1e14_per_cm2": {"Al": 5.44, "Ga": 1.81}, "method": "Learned potentials made this structure. NEP89 quenched the two films, and PET-MAD relaxed them, and then, with every mass set to 25 u, melted the middle of the stack at 5000 K, held it at 3200 K for 4.5 ps, cooled it to 1400 K in 9 ps and then to 100 K, and relaxed it. r²SCAN at 500 eV (PAW, Γ point, dipole correction) then relaxed it for up to 12 steps, towards 0.12 eV/Å. Atoms tagged 0 stayed where the potentials put them, and those tagged 2 moved as one body. The undoped stacks' and crystalline oxides' values were calculated beforehand in the DFT code, with the same PAW files. A threshold shift is the vacuum step of a blank, which is the same stack with a layer of HfO₂, less this stack's.", "check_against_measurements": "This method missed its check: for six elements, differences between mean shifts were 0.32 V off, where 0.25 was allowed and predicting no change gives 0.44. That supports a large change's direction, and not its size. The other quantities are unchecked. Measured with Al alone, in other stacks: +40 mV for each 10¹⁴/cm² (Suarez-Segovia et al., IEEE Electron Device Letters), and +0.12 V for 0.56 nm of its oxide (Zheng et al., IEEE Transactions on Electron Devices, 2022). No measured shift was compared for Ga.", "limits": "There is no silicon channel, gate metal or fixed charge, and the layer was put at the interface by hand. The potentials have no explicit long-range electrostatics. PET-MAD's energies favour large dipoles more than r²SCAN's do, so it probably exaggerates differences between layers. The slab's free faces can set its gap. The melt's height is fixed by an assumed volume for each oxide, which the added thickness mostly repeats.", "note": "This is one small glass. Its step scatters from glass to glass by 0.6 to 1.2 V, depending on the layer, so only the mean of many is a prediction. A state's shares are as the DFT code divides it among the atoms, and another division would give other shares.", "zero_of_the_shifts": "The blank only adds HfO₂ to HfO₂, which should shift nothing, yet its vacuum step lies 0.26 ± 0.05 V from that of the stack with no layer, for an unknown cause. So the zero of these shifts is unsure by about that much, and those from the blank were mostly more negative than the measured ones.", "threshold_shift_of_all_cells_V": {"mean": 0.193, "standard_error": 0.076, "cells": 128, "mean_from_the_stack_with_no_layer": 0.458}, "r2SCAN": {"vacuum_step_hafnia_less_silica_eV": -1.642, "slab_gap_eV": 4.15, "highest_filled_state_shares": {"O": 0.94, "Si": 0.01, "Hf": 0.01, "Ga": 0.0, "Al": 0.04}, "lowest_empty_state_shares": {"O": 0.39, "Si": 0.0, "Hf": 0.6, "Ga": 0.0, "Al": 0.0}, "threshold_shift_V": 0.054, "largest_force_left_eV_per_angstrom": 0.113, "dopants": {"Al": {"effective_coordination_number": 3.85, "oxygen_bond_angstrom": 1.78, "share_of_its_oxygens_on_Si": 0.29, "share_of_its_oxygens_on_Hf": 0.62}, "Ga": {"effective_coordination_number": 3.85, "oxygen_bond_angstrom": 1.841, "share_of_its_oxygens_on_Si": 0.38, "share_of_its_oxygens_on_Hf": 0.62}}, "Si_O_Si_bridges": 44, "oxygens_on_one_Si": 8, "O_O_bonds": 0}, "structure_from_the_learned_potentials": {"cell_angstrom": [10.5, 10.5, 28.0], "elements": "O Si O O Si O O O O O O O Si Si O O Si Si O O Si O O O O O O Si Si O Si Si O Si Si Si O Si O O O Si Si O O O O O Si Si O O Si Si O O O O O O Si O O O O Si O O O O Si O O O O Hf O O Hf O O O O O O O Hf O O O O O O Hf O O O O Hf O O O Hf Hf O O Hf Hf O O O O O O O O Hf O Hf O Hf Hf O Hf O Hf O Hf O Hf Hf O Hf O O Hf O Hf Hf O O Hf O Hf O O O Ga O Al Ga O Al O O O Al O Al Al O O O Al", "tags": "11101010001001110000010010011111101100010101111100010010000101001011001012222211221111222121212211221211112221111112122212222121211121212221121111111111111111111111", "positions_angstrom": [[3.002, 6.612, 12.029], [10.013, 8.131, 11.176], [10.13, 1.814, 10.418], [10.174, 3.996, 5.009], [5.977, 1.457, 11.449], [6.128, 1.006, 5.487], [5.545, 1.523, 9.89], [4.032, 7.667, 8.11], [0.287, 7.834, 7.325], [8.171, 8.088, 7.674], [7.148, 0.846, 18.481], [9.475, 1.37, 5.4], [5.433, 10.312, 6.381], [2.968, 4.209, 9.287], [9.941, 8.722, 9.664], [8.765, 0.133, 11.844], [9.619, 8.668, 8.074], [2.504, 10.096, 6.642], [2.319, 4.42, 5.387], [2.261, 8.677, 5.84], [0.765, 8.012, 5.78], [6.954, 6.849, 9.803], [1.303, 0.606, 6.27], [10.314, 9.224, 5.169], [8.492, 7.901, 11.598], [5.412, 8.695, 6.063], [7.575, 3.194, 5.311], [1.994, 6.71, 10.799], [4.832, 9.21, 11.661], [4.191, 4.04, 10.392], [7.116, 7.044, 11.434], [8.66, 1.318, 10.777], [10.102, 4.266, 9.616], [4.936, 7.294, 6.806], [4.278, 3.72, 11.975], [0.46, 3.205, 10.457], [6.409, 2.52, 7.613], [6.594, 1.3, 8.674], [6.242, 6.45, 7.253], [1.892, 3.032, 9.646], [8.523, 5.543, 8.233], [9.287, 9.949, 13.202], [10.264, 0.127, 6.054], [8.017, 0.945, 9.327], [2.236, 5.591, 9.669], [5.78, 7.896, 11.923], [7.376, 5.776, 12.381], [1.73, 1.393, 12.55], [9.132, 2.937, 5.717], [0.816, 5.0, 5.641], [6.099, 10.469, 7.864], [2.239, 8.121, 10.058], [6.217, 2.586, 5.988], [9.75, 4.507, 8.106], [0.431, 6.81, 11.236], [9.269, 3.171, 7.321], [0.504, 5.069, 7.239], [4.152, 6.164, 5.929], [0.719, 6.55, 5.077], [4.528, 9.328, 10.067], [3.755, 4.588, 6.16], [5.109, 4.795, 12.935], [2.544, 9.824, 8.235], [3.454, 4.271, 7.724], [0.111, 9.121, 12.452], [7.463, 6.754, 8.246], [4.936, 2.31, 12.312], [5.851, 10.456, 12.064], [3.888, 0.28, 6.24], [4.923, 3.544, 5.661], [3.364, 8.748, 9.113], [9.679, 10.195, 7.516], [9.923, 0.357, 14.369], [2.825, 2.452, 20.971], [0.099, 2.444, 21.166], [4.229, 7.693, 21.461], [2.857, 0.695, 22.922], [8.109, 0.696, 22.923], [0.049, 7.392, 17.577], [6.64, 8.415, 19.012], [0.093, 5.94, 21.17], [8.103, 4.195, 22.937], [0.438, 3.768, 11.933], [6.855, 5.806, 18.0], [1.882, 3.082, 17.558], [4.82, 2.354, 17.532], [9.476, 4.191, 21.462], [2.853, 4.192, 22.932], [0.418, 0.689, 22.981], [9.426, 9.3, 17.304], [2.816, 5.938, 20.974], [7.774, 3.318, 14.19], [8.066, 5.938, 20.976], [8.186, 9.589, 18.877], [8.076, 2.454, 20.976], [0.1, 9.439, 21.162], [3.849, 0.563, 19.339], [4.074, 7.764, 19.373], [1.567, 2.443, 22.554], [8.106, 7.691, 22.927], [9.384, 1.726, 16.688], [5.664, 7.698, 22.991], [2.844, 8.327, 15.263], [6.438, 9.451, 15.03], [7.446, 2.178, 11.491], [9.039, 4.246, 19.255], [4.229, 4.195, 21.461], [6.818, 2.446, 22.558], [5.346, 9.443, 21.17], [4.368, 6.05, 17.414], [9.466, 0.715, 19.383], [9.162, 7.438, 19.224], [8.06, 9.174, 13.911], [1.462, 7.79, 19.054], [3.864, 4.267, 19.289], [0.414, 7.692, 22.986], [5.447, 4.335, 16.901], [5.669, 0.695, 22.984], [9.481, 7.689, 21.458], [5.662, 4.195, 22.99], [8.608, 2.342, 18.51], [4.235, 0.696, 21.458], [2.854, 7.691, 22.929], [6.813, 5.944, 22.562], [5.35, 2.447, 21.168], [2.053, 4.383, 16.047], [5.342, 5.946, 21.175], [2.643, 9.455, 18.827], [2.823, 9.442, 20.973], [2.909, 6.152, 18.848], [5.405, 7.907, 17.652], [7.244, 3.118, 17.054], [1.566, 9.439, 22.554], [1.476, 5.821, 17.46], [8.075, 9.442, 20.974], [3.208, 2.415, 18.766], [0.412, 4.19, 22.988], [9.486, 0.691, 21.456], [6.816, 9.443, 22.556], [1.556, 0.197, 17.743], [6.809, 0.957, 15.542], [1.562, 5.939, 22.558], [5.518, 9.864, 16.931], [0.256, 10.438, 16.195], [0.85, 8.396, 16.068], [9.359, 6.038, 16.753], [4.721, 8.575, 14.642], [3.452, 5.629, 13.452], [3.413, 9.406, 12.428], [8.22, 5.852, 19.145], [7.676, 6.228, 16.276], [1.992, 10.069, 14.709], [2.017, 10.304, 12.966], [2.603, 6.306, 14.885], [1.029, 3.444, 14.75], [6.946, 7.9, 16.207], [1.379, 2.966, 13.123], [6.451, 5.282, 15.307], [6.846, 4.666, 13.614], [5.978, 1.048, 17.174], [2.889, 3.912, 12.795], [3.955, 4.034, 15.658], [3.372, 8.529, 17.147], [8.016, 2.308, 15.555]]}, "structure_after_r2SCAN": {"cell_angstrom": [10.5, 10.5, 28.0], "elements": "O Si O O Si O O O O O O O Si Si O O Si Si O O Si O O O O O O Si Si O Si Si O Si Si Si O Si O O O Si Si O O O O O Si Si O O Si Si O O O O O O Si O O O O Si O O O O Si O O O O Hf O O Hf O O O O O O O Hf O O O O O O Hf O O O O Hf O O O Hf Hf O O Hf Hf O O O O O O O O Hf O Hf O Hf Hf O Hf O Hf O Hf O Hf Hf O Hf O O Hf O Hf Hf O O Hf O Hf O O O Ga O Al Ga O Al O O O Al O Al Al O O O Al", "tags": "11101010001001110000010010011111101100010101111100010010000101001011001012222211221111222121212211221211112221111112122212222121211121212221121111111111111111111111", "positions_angstrom": [[3.225, 6.568, 11.91], [10.138, 8.141, 11.15], [10.135, 1.858, 10.466], [10.174, 3.996, 5.009], [5.98, 1.386, 11.474], [6.128, 1.006, 5.487], [5.562, 1.436, 9.916], [4.032, 7.667, 8.11], [0.287, 7.834, 7.325], [8.171, 8.088, 7.674], [7.37, 0.949, 18.27], [9.475, 1.37, 5.4], [5.433, 10.312, 6.381], [2.978, 4.179, 9.271], [10.02, 8.702, 9.642], [8.789, 0.082, 11.734], [9.619, 8.668, 8.074], [2.504, 10.096, 6.642], [2.319, 4.42, 5.387], [2.261, 8.677, 5.84], [0.765, 8.012, 5.78], [6.975, 6.907, 9.789], [1.303, 0.606, 6.27], [10.314, 9.224, 5.169], [8.615, 7.927, 11.572], [5.412, 8.695, 6.063], [7.575, 3.194, 5.311], [2.088, 6.682, 10.804], [4.84, 9.13, 11.721], [4.228, 3.968, 10.335], [7.229, 7.086, 11.393], [8.668, 1.334, 10.744], [10.104, 4.273, 9.616], [4.936, 7.294, 6.806], [4.36, 3.687, 11.919], [0.498, 3.226, 10.435], [6.409, 2.52, 7.613], [6.594, 1.3, 8.674], [6.242, 6.45, 7.253], [1.89, 3.006, 9.579], [8.523, 5.543, 8.233], [9.447, 10.048, 13.096], [10.264, 0.127, 6.054], [8.046, 1.01, 9.284], [2.244, 5.553, 9.675], [5.884, 7.888, 11.933], [7.532, 5.794, 12.266], [1.88, 1.433, 12.314], [9.132, 2.937, 5.717], [0.816, 5.0, 5.641], [6.099, 10.469, 7.864], [2.244, 8.099, 10.046], [6.217, 2.586, 5.988], [9.75, 4.507, 8.106], [0.551, 6.829, 11.336], [9.269, 3.171, 7.321], [0.504, 5.069, 7.239], [4.152, 6.164, 5.929], [0.719, 6.55, 5.077], [4.497, 9.306, 10.14], [3.755, 4.588, 6.16], [5.288, 4.745, 12.796], [2.544, 9.824, 8.235], [3.454, 4.271, 7.724], [0.287, 9.25, 12.335], [7.463, 6.754, 8.246], [4.929, 2.25, 12.304], [5.839, 10.402, 12.156], [3.888, 0.28, 6.24], [4.923, 3.544, 5.661], [3.367, 8.747, 9.115], [9.679, 10.195, 7.516], [10.077, 0.579, 14.146], [3.101, 2.557, 20.68], [0.375, 2.548, 20.875], [4.505, 7.798, 21.171], [3.133, 0.8, 22.632], [8.385, 0.8, 22.632], [0.271, 7.512, 17.313], [6.875, 8.478, 18.718], [0.369, 6.045, 20.88], [8.379, 4.299, 22.646], [0.575, 3.826, 11.889], [7.081, 5.79, 17.786], [2.077, 3.25, 17.39], [5.002, 2.429, 17.213], [9.752, 4.295, 21.171], [3.129, 4.297, 22.641], [0.694, 0.794, 22.69], [9.657, 9.411, 17.058], [3.092, 6.043, 20.683], [8.08, 3.425, 13.991], [8.342, 6.043, 20.685], [8.385, 9.691, 18.601], [8.352, 2.559, 20.685], [0.376, 9.543, 20.872], [4.106, 0.657, 19.062], [4.291, 7.899, 19.08], [1.843, 2.548, 22.263], [8.382, 7.796, 22.636], [9.646, 1.834, 16.482], [5.94, 7.803, 22.7], [3.025, 8.497, 14.933], [6.66, 9.56, 14.799], [7.44, 2.119, 11.518], [9.328, 4.344, 18.993], [4.505, 4.299, 21.17], [7.094, 2.551, 22.268], [5.622, 9.548, 20.879], [4.583, 6.227, 17.137], [9.717, 0.81, 19.107], [9.414, 7.553, 18.976], [8.379, 9.158, 13.878], [1.7, 7.914, 18.761], [4.196, 4.361, 18.951], [0.69, 7.796, 22.695], [5.608, 4.435, 16.752], [5.945, 0.799, 22.693], [9.757, 7.794, 21.168], [5.938, 4.299, 22.699], [8.846, 2.436, 18.292], [4.511, 0.801, 21.167], [3.13, 7.796, 22.638], [7.089, 6.048, 22.271], [5.626, 2.552, 20.878], [2.185, 4.473, 15.838], [5.618, 6.051, 20.884], [2.855, 9.59, 18.544], [3.1, 9.546, 20.682], [3.145, 6.272, 18.565], [5.585, 8.09, 17.357], [7.418, 3.102, 16.826], [1.842, 9.544, 22.263], [1.666, 5.922, 17.239], [8.352, 9.546, 20.683], [3.442, 2.495, 18.492], [0.688, 4.295, 22.697], [9.762, 0.795, 21.165], [7.092, 9.548, 22.265], [1.777, 0.39, 17.519], [7.115, 1.055, 15.247], [1.838, 6.043, 22.267], [5.822, 10.035, 16.672], [0.484, 10.592, 15.983], [1.059, 8.509, 15.803], [9.517, 6.125, 16.623], [4.963, 8.631, 14.495], [3.693, 5.65, 13.395], [3.395, 9.273, 12.522], [8.512, 5.944, 18.834], [7.844, 6.286, 16.066], [2.101, 10.283, 14.55], [1.981, 10.336, 12.786], [2.748, 6.449, 14.7], [1.152, 3.379, 14.66], [7.139, 7.959, 15.964], [1.516, 2.958, 13.024], [6.616, 5.307, 15.127], [7.027, 4.679, 13.47], [6.3, 1.246, 16.885], [3.012, 3.953, 12.777], [4.102, 4.209, 15.459], [3.586, 8.762, 16.837], [8.328, 2.381, 15.315]]}, "run_times": ["melt and quench of 2 cells with the learned potential PET-MAD, 64 runs (164 atoms): 2,020 to 6,448 s each on 4 vCPUs (AMD EPYC, Intel Xeon).", "r²SCAN relaxation, 128 runs (164 atoms): 102 to 666 s each on 16 vCPUs (AMD EPYC, Intel Xeon).", "HSE06 single point, 4 runs (164 atoms): 408 to 1,128 s each on 16 vCPUs (AMD EPYC, Intel Xeon)."]}